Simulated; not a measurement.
{"formula": "Cs4GeSiS6", "space_group": "Cm", "property": "band gap under pressure", "method": {"name": "r²SCAN+rVV10, from cells of slightly less and more volume with the shape and atoms relaxed, at 0 K", "program": "dft", "known_error": "In our tests of r²SCAN on nine mostly stiff crystals without moments, the gap's dE/d ln V was on average 1.0 eV from the measured one and its dE/dP 7 meV per GPa, though a soft crystal's error per GPa can be many times that."}, "notes": ["The remaining notes are on the crystal's structure and ground state.", "The gap in r²SCAN+rVV10 is typically 20 to 30% too narrow, by our tests."], "caution": "Some of these results are doubtful; see the notes after them.", "values": {"gap_slope_with_pressure_meV_per_GPa": 32.1, "gap_slope_with_log_volume_eV": -0.59, "least_direct_gap_slope_with_log_volume_eV": -0.95, "hydrostatic_bulk_modulus_GPa": 18.3}, "structure": {"cell": {"a": 13.625, "b": 7.14, "c": 9.872, "beta": 124.65}, "sites": [["Cs", "2a", 0, 0, 0], ["Cs", "2a", 0.1582, 0, 0.7144], ["Cs", "2a", 0.3754, 0, 0.5399], ["Cs", "2a", 0.7778, 0, 0.1707], ["Ge", "2a", 0.6909, 0, 0.536], ["Si", "2a", 0.4634, 0, 0.1798], ["S", "2a", 0.2945, 0, 0.1338], ["S", "2a", 0.4687, 0, 0.9739], ["S", "2a", 0.6854, 0, 0.7499], ["S", "2a", 0.8651, 0, 0.5794], ["S", "4b", 0.0721, 0.2699, 0.3511]], "relaxed_in": "r²SCAN+rVV10", "starting_structure": "a calculated one from the Open Quantum Materials Database"}, "ground_state": {"method": "r²SCAN+rVV10", "program": "dft", "energy_above_hull_meV_per_atom": 1, "band_gap_eV": 2.94, "magnetic_order": "none"}, "notes_on_the_results": {"notes": ["With 2% less and more volume (steps of 0.02 in ln V), and the shape and atoms relaxed, the pressure changes by +0.39 and −0.35 GPa, which is a bulk modulus of 18.3 GPa. Each 1% of volume changes a by 0.44%, b by 0.34% and c by 0.42%, and the angles too.", "The r²SCAN+rVV10 gap changes by +12 meV when squeezed and by −11 meV when stretched, so dE/d ln V is −0.59 eV and dE/dP is 32.1 meV per GPa.", "The least direct gap changes by +20 meV when squeezed and by −18 meV when stretched, so its dE/d ln V is −0.95 eV and its dE/dP is 51.7 meV per GPa.", "A slope of under 1 eV in the volume is within the method's error, so even its sign is unsure.", "The remaining notes are on the crystal's structure and ground state.", "The crystal's relaxation began in space group P1 with 12 atoms in the primitive cell, and ended within 0.03 Å of the higher symmetry of space group Cm."]}, "run_times": {"this_property": ["r²SCAN+rVV10 relaxation in a fixed cell, 9 runs (12 atoms, 120 k-points): from 19 s (1 step) to 99 s (3 steps) on 16 vCPUs (Intel Xeon), summing to 7.8 min.", "r²SCAN+rVV10 single point with band energies, 3 runs (12 atoms, 36 k-points): from 17 s (bands at 49 k-points) to 44 s (bands at 53 k-points) on 16 vCPUs (Intel Xeon), summing to 80 s.", "Together these used 2.4 vCPU-hours."]}}